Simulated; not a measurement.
{"film": "amorphous In–Zn oxide (In:Zn = 1:1)", "defect": "one added H", "method": "Plane-wave PAW DFT in VASP 6.6.1, with the potentials In_d, Ga_d_GW, Zn, O and H, at 450 eV, in a periodic amorphous cell of about 72 metal atoms, made self-consistent at the one k-point (¼, ¼, ¼). Each run begins with a rough one in PBEsol, which in a charged cell gives a BRMIX warning, as it starts from neutral atoms. Every run is a single point at a structure that r²SCAN relaxed in our DFT code, in a cell that a learned potential had quenched. A defect's structure is a minimum from a search about one site. It needn't be the lowest there, nor its charge the stable one. The cell has one defect for about 100 O, and a uniform background cancels any charge. Its O are matched to the perfect film's by the least movement, which also names any vacant site, and a distance from the defect is from the nearest of that site and its H. r²SCAN and LAK are meta-GGAs, and HSE06 is a screened hybrid. A shift is a core electron's binding energy, as XPS sees it, less its element's mean in the perfect cell. An initial-state shift has no hole, and is that of the depth of r²SCAN's 1s level, for the metals too. A shift with the hole comes from the cost in total energy of taking an electron from one atom's O 1s, In 3d, Ga 2p or Zn 2p shell and out of the cell, while the valence electrons relax, without spin, and the atoms and the other core electrons are held. That cost less the 1s level's depth is set against its mean over eight O, or two atoms of that metal, drawn at random from the perfect cell, and the difference is added to the initial-state shift. A defect's cell is aligned with the perfect one on the levels of the half of the atoms that lie furthest from the defect. The atoms described are any hydroxyl's O, the nearest metal to any H on metal and, where electrons are trapped, the nearby metal or pair of metals whose spheres gain most s electrons in r²SCAN. Beside an H, those must also match the metals that hold the electrons in our DFT code. If that leaves no O or no metal, the most changed one is added, which is that within 4 Å whose 1s level the defect moves most, up or down. In, Ga and Zn count as bonded to O within 2.65, 2.35 and 2.5 Å, and to H within 2.45, 2.2 and 2.25, and H to O within 1.3.", "film's_making": "The film is modelled by 7 cubic, periodic and stoichiometric cells of 162 atoms, with no surface and no hydrogen of their own. A learned potential cooled each from a melt, at 10 K/ps from 1,900 to 700 K, at no pressure. 5 more of this film's cells were dropped for beginning to crystallise. r²SCAN relaxed the cells to zero pressure, though a cube keeps a shear stress of about 1 GPa, and aged them: it put a vacancy (neutral, and +2) or a proton at each O, or a hydride beside each metal atom, relaxed, undid that and relaxed again, and kept any form that was over 0.04 eV lower with no O–O or metal–metal bond. A wider search can still find lower ones. A sputtered or ALD film isn't made so, and its structure may differ.", "known_errors": "An initial-state shift can have the wrong sign beside a defect: in our first 450 or so defects, r²SCAN's hole added 0.4 to 1.0 eV at a hydroxyl, and took 0.3 to 1.0 eV from a metal with trapped electrons, 0.2 ± 0.1 from a hydride's metal and 0.1 ± 0.2 from an O beside a vacancy. Beside a charged defect that was alone, with no free carriers, the shifts would be roughly 0.2 eV higher for each positive charge and lower for each negative one, which can be 100% of them, and that isn't added. The few drawn atoms leave the zero of the shifts with a hole unsure by about 0.04 eV, or 8% of a shift of 0.5 eV. In five defects' cells, a cutoff of 600 eV or four k-points moved r²SCAN's shifts by at most 0.01 eV, or 2% of their mean size. Between gases, such shifts were within about 5% of those of PySCF with all electrons, though each metal had only two or three gases. No larger cell was tried, and no second code has repeated a film.", "lab_check": "Against hydroxyls' measured O 1s shifts in eight crystalline hydroxides and oxyhydroxides, r²SCAN's were 14% (0.16 eV) off on average, mostly too small, which passes our bar of 25%. LAK's and HSE06's were 12% off. In amorphous InGaZnO₄, ZnGa₂O₄ and ZnAl₂O₄, seven separations of O 1s from a metal's line, less the same in that metal's own oxide, were 92% (0.23 eV) off in r²SCAN, which misses that bar, though the sources themselves scatter by 0.1 to 0.3 eV. The shifts of metal–metal bonds in GaSe and InSe had the right sign and were 33% too small, but are too few for a test. No shift at a vacancy or a hydride was checked.", "series": "XPS shifts: added H atoms in amorphous In–Zn oxide (In:Zn = 1:1)", "cell": {"name": "cell 4, site 109", "atoms_with_no_defect": "In36 Zn36 O90", "side_Å": 12.76, "film's_density_g/cm³": 6.32}, "charge": "−1", "hydrogen_is": "a hydroxyl", "atoms_within_4_Å_of_the_defect_or_described_below,_by_their_numbers_in_this_cell,_xyz_in_Å": "H 162: 0.00 0.00 0.00; O 148: 0.48 -0.90 -0.01; O 111: -0.58 1.36 0.05; Zn 42: -0.28 1.38 2.08; In 1: 1.36 2.06 -0.68; In 32: -0.54 -2.19 -1.45; O 109: -2.14 -0.84 -1.42; Zn 65: 2.60 -1.00 0.26; In 24: 0.26 -2.09 1.87; In 20: -2.21 1.32 -1.43; O 153: -0.28 -0.35 2.99; O 73: 3.04 0.86 0.11; O 83: 1.57 0.96 -2.60; In 2: -3.03 -1.01 0.61; O 156: 1.35 2.33 1.92; O 97: -1.85 -2.68 1.22; O 89: 0.47 -3.47 0.12; O 157: -3.31 1.03 0.56; Zn 57: 2.09 -0.85 -2.79; O 82: 0.18 -1.51 -3.27; O 117: 2.42 -2.02 1.90; O 75: 2.90 -1.94 -1.40; Zn 36: 3.06 1.39 2.04; In 15: -0.57 4.26 -0.71", "about_this_form": ["In r²SCAN this form's highest filled level lies over the conduction edge or within 0.3 eV of it, so in a larger cell the band may take its electrons.", "Its H is bonded as at charge +1, and metals nearby trap the two further electrons. Except in Ga-rich films with no In, such forms nearly always lie over their site's form at +1 in HSE06, even with the Fermi level at the conduction edge.", "The film doesn't go back once this defect is undone, so its changes include a lasting rearrangement."], "atoms": [{"line": "O 1s of atom 148", "is": "a hydroxyl's O", "neighbours_(and_how_many_O_each_metal_has)": "Zn at 2.14 Å (4 O), In at 2.19 Å (5 O), In at 2.23 Å (6 O); H at 1.022 Å", "from_the_defect_Å": 1.02, "in_the_perfect_film": "Zn at 2.16 Å (4 O), Zn at 2.27 Å (4 O), In at 2.30 Å (5 O), In at 2.35 Å (6 O), In at 2.40 Å (6 O)", "moved_from_there_Å": 0.47, "initial-state_shift_in_r²SCAN_eV": 0.36, "of_which_the_change_from_the_perfect_film_eV": 0.31, "shift_with_the_hole_eV": {"r²SCAN": 0.9, "LAK": 1.02, "HSE06": 0.9}}, {"line": "In 3d of atom 15", "is": "a metal with a share of the trapped electrons", "neighbours": "O at 2.16, 2.17 and 2.25 Å; nearest metal In at 2.93 Å", "from_the_defect_Å": 4.36, "in_the_perfect_film": "O at 2.05, 2.06, 2.09, 2.22 and 2.36 Å; nearest metal Zn at 3.21 Å", "moved_from_there_Å": 0.46, "s_electrons_gained_in_r²SCAN": 0.18, "initial-state_shift_in_r²SCAN_eV": 0.24, "of_which_the_change_from_the_perfect_film_eV": -0.07, "shift_with_the_hole_eV": {"r²SCAN": -0.46, "LAK": -0.47, "HSE06": -0.56}}, {"line": "In 3d of atom 1", "is": "a metal with a share of the trapped electrons", "neighbours": "O at 2.13, 2.18, 2.21, 2.22 and 2.62 Å; nearest metal In at 2.93 Å", "from_the_defect_Å": 2.56, "in_the_perfect_film": "O at 2.05, 2.13, 2.15, 2.16, 2.40 and 2.42 Å; nearest metal Zn at 2.94 Å", "moved_from_there_Å": 0.54, "s_electrons_gained_in_r²SCAN": 0.06, "initial-state_shift_in_r²SCAN_eV": 0.19, "of_which_the_change_from_the_perfect_film_eV": 0.39, "shift_with_the_hole_eV": {"r²SCAN": -0.31, "LAK": -0.36, "HSE06": -0.41}}], "other_atoms_within_4_Å": {"columns": "the atom (and its neighbours), its distance from the defect in Å, its initial-state shift in r²SCAN, and the change in that from the perfect film, in eV", "rows": ["O 111 (In2Zn, was In3) 1.48 -0.13 -0.08", "Zn 42 (4 O) 2.52 0.28 -0.05", "In 32 (5 O) 2.68 0.46 -0.20", "O 109 (In4) 2.70 0.40 -0.14", "Zn 65 (4 O) 2.80 0.00 -0.07", "In 24 (6 O) 2.82 -0.03 -0.07", "In 20 (6 O, was 5 O) 2.95 0.16 -0.10", "O 153 (InZn3) 3.02 0.27 0.17", "O 73 (In2Zn2) 3.16 0.11 -0.14", "O 83 (In2Zn) 3.19 -0.54 0.04", "In 2 (5 O) 3.26 0.13 -0.21", "O 156 (InZn3) 3.31 -0.13 -0.26", "O 97 (In3Zn) 3.48 0.31 0.06", "O 89 (In3Zn) 3.50 0.08 -0.42", "O 157 (In2Zn2) 3.52 -0.14 -0.57", "Zn 57 (4 O) 3.58 -0.05 0.09", "O 82 (InZn3) 3.61 0.13 0.02", "O 117 (InZn2) 3.68 -0.18 -0.09", "O 75 (Zn4) 3.76 0.18 -0.06", "Zn 36 (4 O) 3.93 -0.17 -0.27"]}, "initial-state_shifts_in_r²SCAN_of_the_cell's_89_O_other_than_a_hydroxyl's": {"mean_change_from_the_perfect_film_of_the_12_within_4_Å_eV": -0.12, "greatest_eV": {"here": 0.66, "at_the_same_sites_in_the_perfect_film": 0.67}, "number_over_+0.8_eV": {"here": 0, "at_the_same_sites_in_the_perfect_film": 0}}, "rough_addition_to_the_shifts_beside_the_defect_if_it_were_alone,_with_no_background_or_free_carriers,_as_a_point_charge_in_the_film's_calculated_static_permittivity_eV": -0.18, "mean_seconds_for_one_hole_on_16_vCPUs,_with_the_last_two_starting_from_r²SCAN's_orbitals": {"the start in PBEsol": 193, "r²SCAN": 427, "LAK": 449, "HSE06": 2116}, "run_times": ["r²SCAN ground state, with core levels and field gradients, in VASP, 2 runs (162 to 163 atoms): 439 to 961 s each on 16 vCPUs (Intel Xeon).", "single points with a core hole in r²SCAN, then LAK, then HSE06, in VASP, 3 runs (163 atoms): 2,252 to 4,128 s each on 16 vCPUs (AMD EPYC, Intel Xeon).", "LAK ground state, with core levels and field gradients, in VASP (163 atoms): 1,452 s on 16 vCPUs (Intel Xeon).", "HSE06 ground state, with core levels and field gradients, in VASP (163 atoms): 2,679 s on 16 vCPUs (Intel Xeon)."]}